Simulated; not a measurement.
{"material": "amorphous Ge₁₃Sn₁₃Si₁₁Te₆₃", "nominal_atomic_percent": {"Ge": 13.0, "Si": 11.0, "Sn": 13.0, "Te": 63.0}, "how_its_cells_were_made": "A learned potential (a NEP) cooled 6 melts of about 100 atoms (starting temperature 1200 K) at 0.7 K/ps, under 0.3 GPa, and another, PET-MAD, annealed them. VASP, in r²SCAN+rVV10 without spin, then relaxed each glass's atoms and volume at 0 K. The melts were cooled under a load, which was chosen to bring six trial glasses near their measured densities. So fast a quench leaves more disorder than a real glass has, and the composition may really crystallise or unmix.", "cell": "Number 2 of 6. One cell's values scatter about the glass's.", "atoms_in_the_cell": {"Ge": 13, "Si": 11, "Sn": 13, "Te": 63}, "structure": {"method": "A learned potential's quench, last relaxed in r²SCAN+rVV10 by our DFT code.", "cubic_cell_side_angstrom": 15.059, "positions_angstrom": {"Ge": [[4.86, 14.74, 10.66], [0.88, 2.18, 1.08], [10.44, 7.91, 9.1], [12.56, 6.91, 5.83], [12.27, 4.77, 13.02], [0.28, 5.97, 8.02], [2.92, 14.19, 7.85], [8.71, 5.56, 6.82], [11.77, 7.44, 0.16], [10.57, 11.56, 2.51], [13.84, 12.39, 5.57], [0.18, 8.75, 5.02], [3.38, 11.38, 11.28]], "Si": [[5.93, 10.94, 3.24], [2.88, 3.04, 7.45], [9.62, 1.34, 11.52], [2.57, 11.16, 5.18], [6.34, 5.41, 6.25], [10.54, 14.25, 14.44], [2.17, 11.94, 7.35], [11.97, 1.09, 11.37], [7.8, 3.97, 14.64], [1.86, 14.48, 14.57], [13.29, 8.85, 11.8]], "Sn": [[4.79, 11.02, 14.48], [14.42, 3.96, 4.55], [4.38, 2.39, 14.2], [9.14, 11.85, 5.41], [7.84, 3.29, 3.16], [8.16, 7.77, 0.8], [2.65, 6.29, 2.29], [13.04, 15.0, 2.21], [1.7, 8.77, 13.46], [10.25, 14.67, 8.06], [9.31, 10.26, 11.91], [7.61, 6.18, 11.25], [6.31, 11.53, 8.35]], "Te": [[12.73, 14.97, 9.26], [8.47, 1.39, 9.27], [9.33, 12.06, 8.41], [5.16, 7.03, 7.75], [8.66, 14.43, 12.76], [1.99, 6.0, 14.39], [14.81, 12.1, 8.01], [11.92, 10.64, 5.41], [3.39, 10.27, 8.79], [9.48, 5.04, 1.12], [13.17, 4.69, 7.34], [0.57, 12.48, 13.73], [1.46, 5.61, 10.29], [13.51, 14.98, 5.13], [4.33, 14.37, 14.36], [5.61, 3.06, 7.28], [13.65, 9.19, 14.26], [2.04, 10.91, 0.52], [7.14, 9.69, 5.06], [7.28, 12.67, 1.95], [1.98, 0.99, 6.26], [9.75, 7.71, 13.31], [5.5, 14.56, 8.08], [2.9, 8.69, 5.11], [2.25, 14.34, 10.4], [0.48, 11.47, 3.73], [5.64, 2.0, 11.52], [4.88, 9.22, 1.75], [10.66, 11.7, 14.81], [13.43, 2.75, 1.36], [9.67, 5.23, 9.22], [5.93, 5.51, 14.1], [14.68, 8.48, 7.88], [6.05, 5.61, 3.8], [2.73, 3.38, 2.41], [7.53, 14.52, 5.06], [1.83, 2.93, 9.73], [13.11, 12.19, 1.7], [11.67, 5.21, 3.89], [10.39, 15.04, 5.25], [14.88, 6.63, 3.22], [12.59, 6.56, 11.0], [14.34, 5.38, 14.82], [1.11, 1.63, 13.56], [13.3, 3.17, 11.13], [4.31, 12.68, 4.2], [10.17, 0.35, 1.58], [6.96, 1.82, 0.54], [7.8, 11.37, 14.54], [7.9, 8.9, 9.7], [5.31, 4.99, 9.73], [10.69, 8.81, 2.3], [1.2, 14.79, 1.99], [12.76, 14.85, 13.42], [5.74, 1.63, 4.7], [5.96, 12.38, 11.24], [4.45, 8.96, 12.36], [11.94, 10.64, 10.71], [10.02, 3.67, 5.53], [2.03, 5.06, 6.16], [9.27, 3.69, 12.49], [10.0, 7.78, 6.27], [0.58, 9.09, 10.75]]}}, "density": {"method": "The volume that VASP's r²SCAN+rVV10 gave after the learned potential's quench.", "known_error": "It was about 4% under the measured density in 32 chalcogenide glasses and films.", "g_per_cm3": 5.27}, "thermal_conductivity": {"method": "Calculated by the harmonic theory of Allen and Feldman, in r²SCAN+rVV10 without spin, by our plane-wave PAW DFT code. That relaxed the cell's atoms again at its volume, to 0.003 eV/Å, and found its force constants by perturbation theory, at 300 eV and Γ. They were interpolated to 4×4×4 wavevectors. The long-ranged forces of the Born charges are left out in this cell, where the filled and empty levels at that k-point, which may be a defect's, lie within 0.5 eV, and the levels there are smeared by 0.05 eV. A mode's diffusivity sums its couplings to the others by the heat flux, and we gave that sum's delta function a Gaussian's standard deviation of 0.3 meV, which is four spacings of the lower half of the modes. The modes have Bose–Einstein statistics, and the structure is frozen at every temperature. Anharmonicity, the long free paths of sound waves, any electrons' heat and a film's interfaces are left out.", "known_error": "It usually reads low, and it failed its check on changes. For about 35 chalcogenide glasses and films at room temperature, it gave a median of about 0.75 of the measured value, and 0.6 to 1.15 for eight in ten. Most bulk selenides read about 0.7, as did Ge₂Sb₂Te₅, the best-measured film, while one laboratory's films and two Te-rich glasses mostly read high. It followed the changes among bulk Ge–Ga–Se glasses, but among like tellurides it did worse than assuming none. Other temperatures are unchecked, and many such glasses soften or crystallise below 600 K.", "at_300_k_w_per_m_k": 0.137, "along_x_y_and_z_at_300_k_w_per_m_k": [0.149, 0.129, 0.132], "by_temperature_w_per_m_k": {"100 K": 0.129, "150 K": 0.134, "200 K": 0.135, "250 K": 0.136, "300 K": 0.137, "400 K": 0.137, "500 K": 0.137, "600 K": 0.138}}, "run_times": ["r²SCAN+rVV10 relaxation, perturbation theory and Allen–Feldman sums in our DFT code (100 atoms): 2,580 s on 16 vCPUs (AMD EPYC)."]}